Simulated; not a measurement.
{"formula": "CaSbF5", "space_group": "C2/c", "property": "relaxed structure and formation energy", "method": {"name": "r²SCAN", "program": "dft", "known_error": "On oxides and halides in our tests, it missed measured formation enthalpies by 0.07 eV per atom and volumes by 1% on average. Its competing phases and elements may have used any of our builds. Put on one zero, their energies agreed within 0.13 meV per atom in nine of ten, but about one magnetic run in fifty ended in another state."}, "notes": ["The values with spin–orbit coupling rest on a further run, with no atom moved. All the others leave it out.", "The hull is built from a list of measured and predicted phases of these elements, in the same method. Most of those were relaxed by a learned potential and then loosely by DFT, which in a few left the potential's cell as it was.", "A label such as F1 counts that element's sites, in the structure's order.", "The formation energy is relative to fcc Ca, rhombohedral Sb and F₂ molecules.", "The gap of a halide in r²SCAN is typically 25 to 35% too narrow, by our tests."], "values": {"formation_energy_eV_per_atom": -3.074, "energy_above_hull_meV_per_atom": 164, "cohesive_energy_eV_per_atom": 4.36, "band_gap_eV": 3.19, "gap_is_direct": true, "least_direct_gap_eV": 3.19, "density_g_per_cm3": 3.43, "volume_Å3_per_atom": 17.76, "magnetic_order": "none", "formation_energy_with_spin_orbit_eV_per_atom": -3.065, "band_gap_with_spin_orbit_eV": 3.13, "least_direct_gap_with_spin_orbit_eV": 3.13, "dimensions_of_bonding": 3, "is_polar": false, "nearest_neighbours_Å": {"Sb–F": 2.14, "Ca–F": 2.21}, "neighbours": {"Ca": "7 F (5 at 2.21 to 2.36 and 2 at 2.65 Å) [distorted CaF₇ pentagonal bipyramid]", "Sb": "6 F (2 at 2.14, 2 at 2.21 and 2 at 2.24 Å) [SbF₆ octahedron, angles 75 to 105°]", "F1": "2 Sb at 2.24 Å and 1 Ca at 2.36 Å", "F2": "1 Sb at 2.21 Å and 2 Ca at 2.29 and 2.65 Å", "F3": "1 Sb at 2.14 Å and 1 Ca at 2.21 Å"}, "shortest_distances_of_other_pairs_Å": {"Ca–Sb": 3.87}, "lowest_mixture_of_other_formulas": [{"formula": "SbF3", "space_group": "Ama2", "share_of_atoms": 0.571, "formation_energy_eV_per_atom": -2.482, "structure_is_from": "the Materials Project"}, {"formula": "CaF2", "space_group": "Fm-3m", "share_of_atoms": 0.429, "formation_energy_eV_per_atom": -4.245, "structure_is_from": "the Materials Project"}], "energy_above_that_mixture_meV_per_atom": 164}, "structure": {"cell": {"a": 9.559, "b": 7.002, "c": 8.188, "beta": 114.83}, "sites": [["Ca", "4e", 0, 0.4687, 0.25], ["Sb", "4a", 0, 0, 0], ["F", "4e", 0, 0.1317, 0.25], ["F", "8f", 0.0108, 0.3111, 0.9615], ["F", "8f", 0.2454, 0.0269, 0.6304]], "relaxed_in": "r²SCAN", "before_relaxation": {"source": "a calculated one from the Materials Project", "space_group": "C2/c", "cell": {"a": 9.663, "b": 7.061, "c": 8.294, "beta": 115.39}, "sites": [["Ca", "4e", 0, 0.4699, 0.25], ["Sb", "4a", 0, 0, 0], ["F", "4e", 0, 0.1274, 0.25], ["F", "8f", 0.0089, 0.3085, 0.9585], ["F", "8f", 0.2454, 0.0224, 0.6278]]}}, "notes_on_the_results": {"notes": ["DFT reaches this structure both by itself and after a learned potential has taken the relaxation's first steps. No distortion of lower symmetry was looked for, except any that an order of spins or orbitals brings, so the crystal may be unstable against one.", "Through its 7 F, Ca shares edges with 2 Ca and 2 Sb, and corners with 4 Sb. Through its 6 F, Sb shares edges with 2 Ca, and corners with 4 Ca and 2 Sb (Sb–F–Sb 132°).", "Another structure of this formula, one from the Materials Project in space group Cmcm, lies 153 meV per atom below the crystal. That structure has a formation energy of −3.226 eV per atom and 13.8 Å³ per atom, and is listed with 28 atoms in its primitive cell. On its own mesh of k-points, that structure's gap is 5.5 eV in r²SCAN.", "No moments survive from a start with parallel spins.", "The band gap is direct, at a point near k = (0, 0.5, 0). Here k is in the reciprocal axes of the conventional cell."]}, "run_times": {"relaxation_and_ground_state": ["The learned potential PET-MAD, first guess at the structure, which DFT may not use (14 atoms): 10 s on 4 vCPUs (Intel Xeon).", "r²SCAN single point, 3 runs (14 atoms): from 8 s (30 k-points) to 15 s (45 k-points, spin-polarised) on 4 vCPUs (AMD EPYC), summing to 37 s.", "r²SCAN single point (14 atoms, 180 k-points): 5 s on 16 vCPUs (AMD EPYC).", "r²SCAN relaxation (14 atoms, 45 k-points, 6 steps): 10 s on 16 vCPUs (Intel Xeon).", "r²SCAN relaxation (14 atoms, 30 k-points, 5 steps): 20 s on 4 vCPUs (Intel Xeon).", "r²SCAN single point with band energies (14 atoms, 45 k-points, bands at 108 k-points): 10 s on 16 vCPUs (Intel Xeon).", "r²SCAN single point with band energies, 2 runs (14 atoms, 45 k-points): 9 s (bands at 8 k-points) and 16 s (bands at 10 k-points) on 4 vCPUs.", "r²SCAN+SOC single point with band energies (14 atoms, 30 k-points, bands at 13 k-points): 10 s on 16 vCPUs (Intel Xeon).", "Together these used 15 vCPU-minutes."]}}